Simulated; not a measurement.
{"formula": "CrF5", "space_group": "C2/c", "property": "effective masses", "method": {"name": "r²SCAN+U+rVV10 without spin–orbit coupling or phonons, as the bare bands' conductivity masses, averaged over each edge's carriers at 300 K", "program": "The DFT code and BoltzTraP2 26.3.1"}, "notes": ["A carrier's mass is the harmonic mean over directions.", "The distance to the next band is the least at one k-point, among the states within 0.1 eV of the edge.", "A density-of-states mass is that of one band with both spins which would hold as many carriers.", "The moments are held in their order, which a real crystal may have lost at 300 K. Another order, even of nearly the same energy, can halve or double a heavy mass.", "These masses can depend strongly on the U, and with the same U two codes differed by a quarter in one of our tests. Real carriers in such a crystal may hop as small polarons, which are left out.", "Coordinates of k are in the reciprocal axes of the conventional cell.", "The remaining notes are on the crystal's structure and ground state.", "In our tests on five chlorides and bromides, the gap in r²SCAN with a U was up to 1.5 eV too narrow. We have tested no fluoride, whose gap may be several eV too narrow.", "r²SCAN+U+rVV10 can choose the wrong magnetic order, or give one to a crystal that really has none."], "caution": "Some of these results are doubtful; see the notes after them.", "structure": {"cell": {"a": 4.994, "b": 8.975, "c": 6.844, "beta": 109.12}, "sites": [["Cr", "4c", 0.25, 0.25, 0], ["F", "4e", 0, 0.6723, 0.25], ["F", "8f", 0.0254, 0.1551, 0.4561], ["F", "8f", 0.1781, 0.4, 0.1317]], "relaxed_in": "r²SCAN+U+rVV10 (U = 1 eV on Cr)", "starting_structure": "a calculated one from the Materials Project"}, "values": {"electron_mass_mₑ": 6.2, "electron_masses_by_direction_mₑ": {"normal to the bc plane": 5.5, "along b": 6.3, "along c": 7.0}, "electron_density_of_states_mass_mₑ": 3.2, "effective_density_of_conduction_states_at_300_K_per_cm3": 1.5e+20, "conduction_bottom_at": "Γ", "distance_to_the_next_conduction_band_of_its_spin_eV": 0.08, "distance_to_the_conduction_bottom_of_the_other_spin_eV": 0.87, "hole_mass_mₑ": 11, "hole_masses_by_direction_mₑ": {"along b": 9.1, "at 2° from c": 9.1, "at 2° from the normal to the bc plane": 22}, "hole_density_of_states_mass_mₑ": 6.8, "effective_density_of_valence_states_at_300_K_per_cm3": 4.5e+20, "valence_top_at": "zone-boundary point k = (0, 1, 0)", "distance_to_the_next_valence_band_of_its_spin_eV": 0.0, "distance_to_the_valence_top_of_the_other_spin_eV": 1.2}, "ground_state": {"method": "r²SCAN+U+rVV10", "program": "dft", "energy_above_hull_meV_per_atom": 57, "magnetic_order": "ferromagnetic", "kind_of_order_is_decided_in_this_method": false}, "notes_on_the_results": {"notes": ["The gap of these bands, 0.62 eV, is well under HSE06's, 2.34, but HSE06 can overstate the gaps of such compounds, so either may be the nearer.", "The remaining notes are on the crystal's structure and ground state.", "The crystal's relaxation began in space group P2_1/c with 24 atoms in the primitive cell, and ended within 0.03 Å of the higher symmetry of space group C2/c.", "The crystal lies 57 meV per atom above another structure of this formula, one from the Materials Project in space group Pbcm.", "The magnetic order is undecided, since the lowest states are too close to rank with confidence.", "The gap depends on the order: in r²SCAN+U+rVV10 and on the same k-points, another state, with opposed spins and no net moment, has a gap that is 0.08 eV wider."], "on_the_method": {"known_error": "We have no test on magnets or on bands as narrow as its electrons' and holes', whose masses depend strongly on the functional and the U, and whose real carriers often hop as small polarons."}}, "run_times": {"this_property": ["r²SCAN+U+rVV10 single point with band energies, 4 runs (12 atoms, 320 k-points, spin-polarised): from 18 s (bands at 114 k-points) to 30 s (bands at 320 k-points) on 16 vCPUs (Intel Xeon), summing to 96 s.", "BoltzTraP2, band interpolation and Boltzmann transport (12 atoms, 5 bands, 290 irreducible k-points): 5 s on 4 vCPUs (Intel Xeon).", "Together these used 26 vCPU-minutes."]}}